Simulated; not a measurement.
{"formula": "BaBiBS4", "space_group": "C2/m", "property": "dielectric response", "method": {"name": "r²SCAN perturbation theory, at 0 K", "program": "dft"}, "notes": ["The indices and the reflectance, at normal incidence, hold well below the gap and above the vibrations, and the polarisability is by Clausius and Mossotti's relation. A single permittivity is a mean over directions, and the single index and the reflectance follow from the mean electronic permittivity. The principal indices are listed lowest first, and the birefringence is their spread.", "Tensors have x along a and y in the plane of a and b, and a Born tensor is that of the atom at its site's listed position, with a row for each direction of the field. An element's sites are numbered in the structure's order.", "The listed frequencies are harmonic, at Γ and transverse, with each degenerate set given once, and a negative one is imaginary. Stability away from Γ wasn't calculated.", "The remaining notes are on the crystal's structure and ground state.", "Without spin–orbit coupling, the gap in r²SCAN of a compound of Pb, Bi or Po can be far wider than the real one, as it is in PbTe and Bi₂Te₃.", "With spin–orbit coupling a gap in r²SCAN is usually too narrow, so it needn't be nearer the real one than the gap without."], "caution": "Some of these results are doubtful; see the notes after them.", "structure": {"cell": {"a": 15.172, "b": 6.268, "c": 7.675, "beta": 101.29}, "sites": [["Ba", "4i", 0.1806, 0, 0.1902], ["Bi", "4i", 0.4516, 0, 0.2419], ["B", "4i", 0.1041, 0, 0.6558], ["S", "4i", 0.0348, 0, 0.8199], ["S", "4i", 0.3397, 0, 0.9545], ["S", "8j", 0.1395, 0.2478, 0.5707]], "relaxed_in": "r²SCAN", "starting_structure": "a measured one from the Crystallography Open Database"}, "values": {"static_permittivity": null, "electronic_permittivity": 5.82, "ionic_permittivity": null, "refractive_index": 2.41, "principal_refractive_indices": [2.142, 2.312, 2.743], "birefringence": 0.602, "reflectance_below_the_gap": 0.171, "electronic_polarisability_Å3_per_formula_unit": 26.3, "static_permittivity_tensor": null, "electronic_permittivity_tensor": [[4.75, 0, -0.32], [0, 7.53, 0], [-0.32, 0, 5.17]], "born_charges_e": [{"site": "Ba", "mean": 2.83, "tensor": [[3.23, 0, -0.12], [0, 2.52, 0], [-0.09, 0, 2.73]]}, {"site": "Bi", "mean": 3.65, "tensor": [[2.03, 0, -0.17], [0, 5.6, 0], [-0.08, 0, 3.32]]}, {"site": "B", "mean": 1.39, "tensor": [[0.59, 0, -0.77], [0, 2.94, 0], [-0.72, 0, 0.63]]}, {"site": "S1", "mean": -2.12, "tensor": [[-1.48, 0, 0.46], [0, -3.44, 0], [0.36, 0, -1.46]]}, {"site": "S2", "mean": -2.05, "tensor": [[-1.91, 0, -0.01], [0, -1.89, 0], [-0.51, 0, -2.35]]}, {"site": "S3", "mean": -1.84, "tensor": [[-1.23, -0.04, 0.3], [0.4, -2.86, -0.47], [0.52, -0.15, -1.44]]}], "infrared_active_frequencies_cm-1": [2, 60, 64, 95, 107, 125, 132, 138, 168, 169, 204, 271, 301, 329, 433, 472, 866, 906], "permittivity_that_each_adds": null, "other_optical_frequencies_cm-1": [-24, 44, 51, 57, 62, 79, 86, 109, 123, 144, 161, 174, 176, 204, 272, 303, 332, 443, 479, 867, 905], "highest_polar_longitudinal_frequency_cm-1": 916}, "ground_state": {"method": "r²SCAN", "program": "dft", "energy_above_hull_meV_per_atom": 0, "magnetic_order": "none"}, "notes_on_the_results": {"notes": ["The static permittivity is too unsure to count as a result. A vibration at Γ is imaginary, at 24i cm⁻¹, so in r²SCAN the crystal would distort, unless zero-point motion or heat holds it. The ions' response holds only at a minimum. Moving the atoms along the vibration at 24i cm⁻¹ would lower the space group to P-1. As calculated, the static permittivity would be 19034 along b, and from 8.36 to 11.5 in the plane of a and c, with a mean of 6351.", "The lowest optical vibration's kinetic energy is 85% Bi and 14% S, and the highest one's 84% B and 16% S.", "By site, the lowest vibration's kinetic energy is 85% Bi and 13% S1.", "The structure's symmetry forbids piezoelectricity."], "on_the_method": {"known_error": "In our tests of r²SCAN on salts of Pb or Bi, without spin–orbit coupling, no electronic permittivity under 10 was compared with a measurement."}}, "run_times": {"this_property": ["r²SCAN DFPT Γ-point phonons, permittivity and Born charges with their ground state (14 atoms, 48 k-points, 48-point k-mesh for the field's response in a reduced basis): 4.5 min on 16 vCPUs (AMD EPYC)."]}}